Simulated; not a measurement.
{"formula": "CaBi2TiO6", "space_group": "R3", "property": "band gap", "method": {"name": "HSE06, without phonons or spin–orbit coupling, but for the values that name the coupling", "program": "dft"}, "notes": ["HSE06's band edges were sought on its k-mesh, at points where the ground state's bands lie at or near their edges, and where its own levels pointed to a narrower gap. So a place that symmetry doesn't fix is usually taken from those bands, and is only rough.", "The change that spin–orbit coupling makes to the gap is from HSE06 made self-consistent with it.", "Coordinates of k are in the reciprocal axes of the conventional cell."], "structure": {"cell": {"a": 5.793, "c": 14.543}, "sites": [["Ca", "3a", 0, 0, 0], ["Bi", "3a", 0, 0, 0.2214], ["Bi", "3a", 0, 0, 0.7144], ["Ti", "3a", 0, 0, 0.5031], ["O", "9b", 0.031, 0.7545, 0.6047], ["O", "9b", 0.0951, 0.3396, 0.1125]], "relaxed_in": "r²SCAN", "starting_structure": "a calculated one from the Alexandria database"}, "values": {"band_gap_eV": 4.09, "gap_type": "indirect", "valence_top_at": "near k = (0.63, −0.59, 0.49)", "conduction_bottom_at": "zone-boundary point k = (0, 0.5, 1)", "least_direct_gap_eV": 4.16, "least_direct_gap_at": "zone-boundary point k = (0, 0.5, 1)", "band_gap_with_spin_orbit_eV": 3.5, "least_direct_gap_with_spin_orbit_eV": 3.54}, "ground_state": {"method": "r²SCAN", "program": "dft", "energy_above_hull_meV_per_atom": 64, "band_gap_eV": 3.34, "band_gap_with_spin_orbit_eV": 2.82, "magnetic_order": "none"}, "notes_on_the_results": {"notes": ["At their nearest, the two edges' k-points lie 0.26 Å⁻¹ apart."], "on_the_method": {"known_error": "In our tests on 35 oxides of early transition metals to which it gave over 4 eV, HSE06's gap was always wider than the measured one, mostly an edge of absorption, by 1.0 eV on average."}}, "run_times": {"this_property": ["HSE06 single point with band energies, 2 runs (10 atoms): 13 s (3×3×3 k-mesh, bands at 4 k-points) and 22 s (50 k-points, bands at 6 k-points) on 16 vCPUs (AMD EPYC).", "HSE06+SOC single point with band energies (10 atoms, 3×3×3 k-mesh, bands at 4 k-points): 83 s on 16 vCPUs (AMD EPYC).", "Together these used 31 vCPU-minutes."]}}